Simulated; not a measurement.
{"formula": "BiVO2(SeO3)2", "space_group": "P2_1/c", "property": "a calculation that gave no result", "of": "relaxed structure and ground state", "method": {"name": "BEEF-vdW", "program": "VASP 6.6.1", "in_general": "The crystal is relaxed with density functional theory in VASP, a plane-wave PAW code, using BEEF-vdW, a nonlocal van der Waals functional that was trained on molecules, solids and surfaces, with spin. DFT starts from a learned potential's guess (PET-MAD or PET-OMat) where that lies near the starting structure, and from the starting structure too where the guess goes far. A few collinear magnetic orders are tried wherever a moment survives, and the relaxation keeps the starting symmetry unless such an order lowers it. All this is at 0 K, for perfectly ordered crystals, without zero-point energy, spin–orbit coupling or a Hubbard U. VASP gives the energies, forces and stresses, and our own optimiser moves the atoms and the cell, with the stress corrected for the finite cutoff."}, "notes": ["Its times may leave out other runs that it had begun."], "structure": {"relaxed_in": null, "starting_structure": "a measured one from the Crystallography Open Database", "before_relaxation": {"space_group": "P2_1/c", "cell": {"a": 6.782, "b": 7.176, "c": 27.047, "beta": 90.3}, "sites": [["Bi", "4e", 0.0743, 0.2338, 0.289], ["Bi", "4e", 0.3823, 0.7316, 0.3182], ["V", "4e", 0.3599, 0.0396, 0.5529], ["V", "4e", 0.387, 0.5223, 0.5569], ["Se", "4e", 0.0298, 0.249, 0.4252], ["Se", "4e", 0.1079, 0.2353, 0.1683], ["Se", "4e", 0.2087, 0.7496, 0.9566], ["Se", "4e", 0.4562, 0.7366, 0.1801], ["O", "4e", 0.0179, 0.5936, 0.8022], ["O", "4e", 0.0274, 0.5639, 0.3044], ["O", "4e", 0.0385, 0.7354, 0.1347], ["O", "4e", 0.0947, 0.5642, 0.0505], ["O", "4e", 0.1004, 0.5615, 0.5552], ["O", "4e", 0.209, 0.747, 0.3954], ["O", "4e", 0.2946, 0.2479, 0.0342], ["O", "4e", 0.3042, 0.2288, 0.2076], ["O", "4e", 0.3075, 0.7336, 0.2304], ["O", "4e", 0.3613, 0.5626, 0.4719], ["O", "4e", 0.3646, 0.5622, 0.9705], ["O", "4e", 0.3732, 0.0655, 0.3074], ["O", "4e", 0.3741, 0.0946, 0.8054], ["O", "4e", 0.3984, 0.0696, 0.612], ["O", "4e", 0.4186, 0.0487, 0.114], ["O", "4e", 0.4385, 0.7485, 0.5601]]}}, "notes_on_the_results": {"notes": ["It was stopped before it finished."]}, "run_times": {"this_calculation": ["The learned potential PET-OMat, first guess at the structure, which DFT may not use (96 atoms): 28 s on 4 vCPUs (Intel Xeon).", "VASP, BEEF-vdW single point, 2 runs (96 atoms, 9 k-points, spin-polarised, light settings): 32 to 41 min each on 32 vCPUs.", "The learned potential PET-OMat, finite-difference Hessian to precondition DFT's relaxation, 4 runs (96 atoms): 42 to 59 s each on 4 vCPUs (AMD EPYC), summing to 3.2 min.", "VASP, BEEF-vdW relaxation, 4 runs (96 atoms): from 1.7 h (9 k-points, 3 steps) to 6.5 h (9 k-points, 17 steps) on 32 vCPUs, summing to 16 h.", "VASP, BEEF-vdW single point with band energies, unfinished, 2 runs (96 atoms): 10 h (12 k-points) and 10 h (18 k-points) on 32 vCPUs.", "Together these used 1203 vCPU-hours."]}}